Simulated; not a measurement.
{"material": "amorphous Si₆₂Al₁₈P₁₃Mg₇ oxide", "family": "silicate glasses and oxynitrides", "design": {"base": "Si", "second": "Al", "second_percent": 18, "third": "Mg", "third_percent": 7, "fourth": "P", "fourth_percent": 13, "nitrogen": 0}, "nominal_atomic_percent": {"Al": 6.2, "Mg": 2.41, "O": 65.58, "P": 4.48, "Si": 21.34}, "method": "One cell of this glass, which learned potentials quenched from the melt and DFT then relaxed. One cell's values scatter about the glass's. Springs kept the hot anions from pairing. So fast a quench leaves more disorder than a real glass has, and the composition may really crystallise or unmix. VASP then calculated the cells in r²SCAN+rVV10 at one k-point, without spin. A cell counts as relaxed if no force is over 0.15 eV/Å. A learned potential proposes how the ions follow a strain or a field, and directions in which it slides are pinned. That can leave one cell's modulus a fifth too high. The moduli are Voigt's averages, an upper bound. Neighbours are counted within 1.32 times the cation's usual distance to its three nearest anions, and their means are over the cations. The mean bond length averages each kind of bond's median. The formation energy is from the elements' crystals and molecules, whose runs had their own cutoff and k-meshes, with no correction. The electrons' responses are plain r²SCAN's. The spectrum is of independent electrons on a finer mesh, with the empty bands raised by HSE06's shift. Tauc's line is fitted where α is 30,000 to 200,000 per cm, and no gap is given where it ends well below the cells' lowest transitions. The index is at 633 nm, from ε∞ in a finite field, with that spectrum's dispersion.", "check_against_measurements": {"summary": "Against measurements on dense films and bulk glasses of oxides and oxynitrides, this method's mean error, and its root-mean-square error in a change, were: density 1% low and 5% (45 cases); Young's modulus 18% low and 21% (29 cases); index 1% high and 3% (34 cases); dielectric constant κ 3% low and 37% (76 cases); Tauc gap 13% low and 23% (31 cases, and 1 with no value). Over amorphous materials of all sorts, they were 1% high and 2% for 50 bond lengths, and 1% high and 13% for 53 coordination numbers. No formation energy or thermal conductivity was compared.", "properties": {"density": {"bar": "met", "least_change_taken_as_resolved": "12%"}, "Young's modulus": {"bar": "missed, with an error in a change of 21% (23% among films), against a bar of 11% and 64% for predicting no change", "least_change_taken_as_resolved": "26%"}, "refractive index": {"bar": "missed, with an error in a change of 4.1% among films, against a bar of 3.5% and 19% for predicting no change", "least_change_taken_as_resolved": "7%"}, "dielectric constant κ": {"bar": "missed, with an error in a change of 37% (45% among films), against a bar of 15% and 90% for predicting no change", "least_change_taken_as_resolved": "57%"}, "Tauc gap": {"bar": "missed, with an error in a change of 23%, against a bar of 9% and 39% for predicting no change", "least_change_taken_as_resolved": "26%"}, "mean bond length": {"bar": "missed, with an error in a change of 2.7% among films, against a bar of 2% and 22% for predicting no change", "least_change_taken_as_resolved": "4%"}, "mean coordination number": {"bar": "missed, with an error in a change of 13% (15% among films), against a bar of 10% and 69% for predicting no change", "least_change_taken_as_resolved": "17%"}}}, "atoms_in_the_cell": {"Al": 6, "Mg": 3, "O": 64, "P": 4, "Si": 21}, "density_g_per_cm3": 2.325, "youngs_modulus_gpa": 52.201, "mean_coordination": 4.029, "mean_bond_length_angstrom": 1.667, "formation_energy_ev_per_atom": -2.915, "static_dielectric_constant": 4.379, "refractive_index": 1.488, "tauc_gap_ev": 6.867, "bulk_modulus_gpa": 33.68, "shear_modulus_gpa": 21.02, "electronic_dielectric_constant": 2.191, "hse06_gap_between_levels_at_gamma_ev": 6.092, "failures": [], "structure_from_the_learned_potential": {"cubic_cell_side_angstrom": 11.242, "positions_angstrom": {"Al": [[9.23, 9.009, 7.017], [6.925, 2.884, 7.175], [9.988, 3.113, 6.951], [2.677, 2.072, 4.791], [2.208, 6.3, 8.665], [4.07, 1.335, 7.681]], "Mg": [[7.377, 7.771, 9.669], [8.572, 3.685, 0.421], [7.506, 0.788, 0.131]], "O": [[2.181, 10.336, 10.206], [6.78, 7.018, 4.119], [5.656, 8.939, 9.264], [8.875, 9.759, 0.357], [4.563, 3.405, 1.726], [6.681, 2.612, 0.406], [4.625, 3.402, 10.482], [1.42, 8.582, 0.925], [2.504, 0.646, 3.889], [6.051, 0.06, 10.418], [1.549, 3.302, 4.511], [7.413, 3.134, 5.532], [7.377, 7.36, 0.329], [1.263, 9.18, 7.969], [5.228, 6.965, 1.992], [6.98, 4.177, 8.307], [7.321, 10.928, 2.029], [0.969, 0.466, 8.374], [10.279, 3.102, 5.254], [6.635, 0.792, 4.437], [11.029, 4.787, 3.292], [4.216, 2.762, 4.177], [6.925, 11.013, 7.936], [1.739, 7.366, 3.295], [2.844, 2.241, 8.857], [2.099, 3.739, 10.895], [5.099, 6.752, 10.55], [1.419, 6.627, 7.188], [8.717, 1.893, 3.479], [8.813, 0.259, 9.66], [4.34, 11.027, 8.318], [3.217, 4.848, 8.699], [4.099, 7.227, 4.464], [8.536, 1.96, 7.578], [1.999, 5.968, 1.113], [7.969, 6.432, 8.5], [3.217, 7.671, 9.051], [8.067, 8.654, 5.765], [9.441, 10.76, 7.139], [4.825, 0.146, 2.679], [9.145, 1.838, 0.896], [11.094, 2.212, 2.805], [9.911, 11.039, 2.397], [8.968, 5.006, 1.852], [1.007, 5.959, 9.924], [3.938, 8.916, 0.097], [5.366, 2.247, 7.217], [8.761, 4.53, 10.004], [2.61, 1.599, 6.56], [10.97, 10.0, 9.993], [10.871, 6.784, 1.842], [0.343, 2.86, 7.651], [10.649, 8.216, 6.479], [11.108, 4.552, 0.748], [9.331, 4.584, 7.557], [8.792, 8.949, 8.959], [2.614, 10.865, 1.434], [1.967, 8.579, 5.569], [3.324, 9.432, 3.478], [8.552, 8.807, 3.042], [5.059, 5.017, 3.656], [6.256, 9.513, 3.99], [6.199, 4.933, 0.64], [6.49, 3.062, 3.136]], "P": [[5.535, 3.567, 0.449], [10.422, 5.291, 1.967], [5.057, 3.562, 3.248], [8.282, 4.968, 8.631]], "Si": [[8.728, 10.007, 1.973], [6.233, 10.954, 3.298], [0.035, 3.294, 4.035], [1.251, 7.239, 1.789], [4.388, 8.108, 9.99], [6.038, 6.623, 0.625], [1.516, 1.844, 7.825], [2.767, 8.154, 4.267], [2.527, 9.662, 0.37], [9.389, 9.993, 10.056], [3.273, 10.927, 2.903], [5.309, 6.662, 3.575], [3.174, 3.647, 9.696], [7.498, 8.483, 4.306], [7.391, 2.212, 4.267], [8.434, 0.373, 8.02], [1.24, 5.083, 11.209], [1.041, 10.261, 9.088], [9.757, 1.432, 2.33], [5.734, 10.631, 9.03], [0.965, 8.1, 6.783]]}}, "structure_relaxed_by_dft": {"cubic_cell_side_angstrom": 11.21, "positions_angstrom": {"Al": [[9.199, 8.979, 7.004], [6.927, 2.922, 7.144], [9.985, 3.094, 6.948], [2.673, 2.102, 4.762], [2.178, 6.248, 8.626], [4.083, 1.331, 7.64]], "Mg": [[7.387, 7.764, 9.663], [8.542, 3.663, 0.439], [7.478, 0.784, 0.125]], "O": [[2.203, 10.275, 10.142], [6.746, 7.002, 4.106], [5.652, 8.885, 9.208], [8.828, 9.775, 0.36], [4.549, 3.406, 1.721], [6.656, 2.598, 0.393], [4.608, 3.409, 10.456], [1.434, 8.544, 0.907], [2.457, 0.685, 3.854], [6.042, 0.035, 10.361], [1.579, 3.361, 4.469], [7.397, 3.192, 5.502], [7.343, 7.372, 0.353], [1.139, 9.008, 8.033], [5.173, 6.94, 1.983], [6.989, 4.195, 8.3], [7.294, 10.931, 2.041], [1.034, 0.372, 8.236], [10.298, 3.063, 5.262], [6.636, 0.821, 4.443], [10.954, 4.79, 3.296], [4.226, 2.745, 4.167], [6.917, 10.955, 7.879], [1.713, 7.359, 3.298], [2.851, 2.183, 8.844], [2.066, 3.689, 10.869], [5.087, 6.699, 10.506], [1.385, 6.533, 7.137], [8.711, 1.928, 3.459], [8.775, 0.293, 9.613], [4.335, 10.971, 8.243], [3.175, 4.793, 8.664], [4.071, 7.225, 4.461], [8.518, 1.961, 7.521], [1.984, 5.923, 1.126], [8.019, 6.432, 8.512], [3.212, 7.61, 8.99], [8.003, 8.649, 5.778], [9.446, 10.727, 7.116], [4.798, 0.179, 2.695], [9.127, 1.826, 0.887], [11.09, 2.222, 2.792], [9.894, 11.012, 2.414], [8.91, 5.012, 1.845], [0.991, 5.923, 9.899], [3.949, 8.866, 0.075], [5.386, 2.255, 7.231], [8.764, 4.511, 9.999], [2.632, 1.634, 6.522], [10.947, 10.068, 10.013], [10.828, 6.771, 1.828], [0.341, 2.809, 7.696], [10.576, 8.148, 6.412], [11.054, 4.528, 0.766], [9.339, 4.565, 7.559], [8.795, 8.948, 8.938], [2.625, 10.837, 1.402], [1.945, 8.554, 5.595], [3.278, 9.434, 3.489], [8.511, 8.8, 3.052], [5.035, 5.005, 3.658], [6.214, 9.504, 3.99], [6.19, 4.919, 0.646], [6.48, 3.072, 3.109]], "P": [[5.522, 3.561, 0.447], [10.364, 5.285, 1.966], [5.047, 3.558, 3.239], [8.3, 4.963, 8.63]], "Si": [[8.694, 10.0, 1.985], [6.207, 10.953, 3.309], [0.053, 3.307, 4.023], [1.245, 7.212, 1.788], [4.383, 8.052, 9.931], [6.01, 6.607, 0.629], [1.533, 1.804, 7.791], [2.737, 8.149, 4.276], [2.543, 9.623, 0.351], [9.366, 10.009, 10.036], [3.243, 10.921, 2.891], [5.272, 6.647, 3.569], [3.151, 3.601, 9.675], [7.453, 8.471, 4.311], [7.39, 2.245, 4.25], [8.413, 0.374, 7.969], [1.217, 5.041, 11.186], [1.035, 10.195, 9.056], [9.753, 1.438, 2.322], [5.723, 10.575, 8.97], [0.915, 8.009, 6.758]]}}, "run_times": ["melt and quench on the learned potential PET-MAD-S 1.6 (with VASP's single points, to correct its pressure), 6 runs (96 to 102 atoms): 4,620 to 5,159 s each on 4 vCPUs (AMD EPYC).", "r²SCAN+rVV10 relaxation in VASP, 6 runs (96 to 102 atoms): 209 to 769 s each on 16 vCPUs (AMD EPYC, Intel Xeon).", "r²SCAN response to a field in VASP, 4 runs (98 to 102 atoms): 731 to 1,572 s each on 16 vCPUs (AMD EPYC, Intel Xeon).", "r²SCAN+rVV10 force constants in VASP, 4 runs (98 to 102 atoms): 478 to 1,197 s each on 16 vCPUs (AMD EPYC, Intel Xeon).", "r²SCAN+rVV10 elastic constants in VASP, 6 runs (96 to 102 atoms): 720 to 1,066 s each on 16 vCPUs (AMD EPYC, Intel Xeon).", "HSE06 levels in VASP, 4 runs (98 to 102 atoms): 119 to 147 s each on 16 vCPUs (AMD EPYC, Intel Xeon).", "r²SCAN optical spectrum in VASP, 4 runs (98 to 102 atoms): 397 to 749 s each on 16 vCPUs (AMD EPYC, Intel Xeon).", "r²SCAN response to a field in VASP (again, by damped steps, as the Born charges had missed their sum rule), 2 runs (99 to 102 atoms): 2,316 to 2,461 s each on 16 vCPUs (AMD EPYC)."]}